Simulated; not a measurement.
{"formula": "Rb2PbSn2Se4", "space_group": "C2/m", "property": "band gap", "method": {"name": "HSE06, without phonons or spin–orbit coupling, but for the values that name the coupling", "program": "dft", "known_error": "In our tests on 150 semiconductors to which it gave 1 to 4 eV, HSE06 missed the measured gap by 0.3 eV on average, and was up to about 1 eV too narrow in ionic ones."}, "notes": ["HSE06's band edges were sought on its k-mesh, at points where the ground state's bands lie at or near their edges, and where its own levels pointed to a narrower gap. So a place that symmetry doesn't fix is usually taken from those bands, and is only rough.", "The change that spin–orbit coupling makes to the gap is from HSE06 made self-consistent with it.", "In our tests on 16 gaps under 4 eV, HSE06 with the coupling was 0.2 eV narrower than measured on average, and it can be 1 eV narrower in an ionic crystal.", "Coordinates of k are in the reciprocal axes of the conventional cell."], "structure": {"cell": {"a": 17.75, "b": 4.182, "c": 8.802, "beta": 118.62}, "sites": [["Rb", "4i", 0.1138, 0, 0.5357], ["Pb", "2a", 0, 0, 0], ["Sn", "4i", 0.3004, 0, 0.9449], ["Se", "4i", 0.192, 0, 0.2558], ["Se", "4i", 0.4567, 0, 0.2097]], "relaxed_in": "r²SCAN+rVV10", "starting_structure": "a calculated one from the Alexandria database"}, "values": {"band_gap_eV": 1.15, "gap_type": "indirect", "valence_top_at": "near k = (0.01, 0.13, −0.49)", "conduction_bottom_at": "near k = (0.35, 0, −0.01)", "least_direct_gap_eV": 1.25, "least_direct_gap_at": "near k = (0.02, 0.12, 0.49)", "band_gap_with_spin_orbit_eV": 1.09, "least_direct_gap_with_spin_orbit_eV": 1.15}, "ground_state": {"method": "r²SCAN+rVV10", "program": "dft", "energy_above_hull_meV_per_atom": 25, "band_gap_eV": 0.92, "band_gap_with_spin_orbit_eV": 0.86, "magnetic_order": "none"}, "run_times": {"this_property": ["HSE06 single point with band energies, 2 runs (9 atoms): 16 s (16 k-points, bands at 4 k-points) and 21 s (60 k-points, bands at 6 k-points) on 16 vCPUs (Intel Xeon).", "HSE06+SOC single point with band energies (9 atoms, 16 k-points, bands at 4 k-points): 89 s on 16 vCPUs (Intel Xeon).", "Together these used 34 vCPU-minutes."]}}